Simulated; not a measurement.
{"formula": "LaRu2Al3", "space_group": "Cmcm", "property": "orbital make-up of the electronic states", "method": {"name": "r²SCAN, with Löwdin's projections of the states", "program": "our DFT code", "known_error": "In our tests on 61 crystals, our DFT code and VASP agreed within 0.05 eV on a centre and 1 point on a share nine times in ten, but another choice of orbitals often changes a share by 10 to 60% of itself, and typically moves a centre by 0.1 eV, or by 0.3 for an early metal's d and 0.7 for a metal's p."}, "notes": ["Our DFT code projects the states on free atoms' orbitals, made orthogonal by Löwdin's method, and our own script averages over energy, so counts and shares are approximate.", "A shell's centre is the mean energy of the middle 80% of its filled states, over all its element's atoms, and its marks are the means around their 10% and 90% points. Its count includes its share of the bonds, so a formally empty shell has one too.", "Energies are from the Fermi level, and states are counted down to −12 eV, or −17 for La 5d and Al 3p. A shell may have gaps between its marks, so its centre is a mean and needn't be a level. Weight in a distant band can pull a mark far out, and the centre too.", "Densities of states are of both spins, and are converged to about 5%, except beside narrow peaks and in dips. Those at the Fermi level are averaged over about 0.1 eV, so beside a steep edge they take in its tail.", "The rest of the states lies in shells that aren't named, such as most elements' outer s, or in no orbital, as between the atoms. Most metals' empty p shells aren't projected on, so their neighbours' counts and shares take in part of that weight.", "The d shell of La is wide enough to take in part of the neighbours' states, so its weight in the filled states and at the Fermi level can be too high.", "The f shell of La is empty in the free atom, so its count is mixed in from other states, and its weight in the filled states and at the Fermi level depends much on the projection."], "structure": {"cell": {"a": 10.003, "b": 7.784, "c": 5.72}, "sites": [["La", "4c", 0, 0.1539, 0.25], ["Ru", "8e", 0.2969, 0, 0], ["Al", "4c", 0, 0.5521, 0.25], ["Al", "8g", 0.1932, 0.7773, 0.25]], "relaxed_in": "r²SCAN", "starting_structure": "a calculated one from the Alexandria database"}, "values": {"filled_shells": {"La 5d": {"electrons_per_atom": 2.1, "centre_eV": -2.1, "lower_mark_eV": -5.7, "upper_mark_eV": -0.3}, "La 4f": {"electrons_per_atom": 0.2, "centre_eV": -1.52, "lower_mark_eV": -4.1, "upper_mark_eV": -0.2}, "Ru 4d": {"electrons_per_atom": 7.6, "centre_eV": -2.1, "lower_mark_eV": -4.1, "upper_mark_eV": -0.5}, "Al 3p": {"electrons_per_atom": 2.0, "centre_eV": -2.91, "lower_mark_eV": -6.2, "upper_mark_eV": -0.7}}, "states_at_the_fermi_level_per_eV_per_atom": 0.64, "mean_states_per_eV_per_atom_in_ranges_from_the_fermi_level": {"−1.5 to 0 eV": 0.91, "−0.3 to 0 eV": 0.78, "0 to 0.3 eV": 0.57, "0 to 1.5 eV": 0.51}, "shares_at_the_fermi_level_percent": {"Ru 4d": 48, "Al 3p": 22, "La 5d": 19, "La 4f": 2, "the rest": 8}, "states_at_the_fermi_level_per_eV_per_atom_of_its_element": {"La 5d": 0.74, "La 4f": 0.084, "Ru 4d": 0.93, "Al 3p": 0.29}}, "ground_state": {"method": "r²SCAN", "program": "our DFT code", "energy_above_hull_meV_per_atom": 88, "magnetic_order": "none"}, "notes_on_the_results": {"notes": ["Within 1.5 eV of the Fermi level the density of states, per eV and atom and averaged over about 0.1 eV, is highest (1.30) at −1.35 eV. It stays above half of that from −2.38 to −0.03 eV, which reaches beyond those 1.5 eV. Within 1.5 eV of the Fermi level it is lowest (0.44) at +1.05 eV."]}, "run_times": {"this_property": ["Our DFT code, r²SCAN single point with density of states (12 atoms, 6×6×6 k-mesh, 1,452-point k-mesh for the density of states): 26 s on 16 vCPUs (AMD EPYC)."]}}